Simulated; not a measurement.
{"series": "The ions of ZrCl₂₋ₙ(OEt)ₙ, in the gas", "what_changes": "the number of Cl ligands that OEt replaces, n", "about": "These values are gathered from the members' own records, and the series may have further members that aren't given here. A pair of members is compared in the methods that have both. The methods disagree on it if two put it in opposite orders, each by more than any stated margin, and it's otherwise too close to tell if one is within that margin. Signs are counted likewise. A percentage is null where the mean size is within the margin. Agreement between methods doesn't show that they're right.", "quantities": [{"quantity": "the vertical ionisation energy, in eV", "methods_and_checks": ["Single points in PySCF, in a triple-zeta basis with diffuse functions (quadruple zeta for CCSD(T)), on ωB97X-D3(BJ) structures, with a shared spin–orbit shift and, unless the value is vertical, zero-point energy. A member may never have been made. The check that follows covers only the members that are marked as within it. On 24 measured vertical ionisation energies of transition metals' compounds (d⁰ and d¹⁰ halides and oxides, metallocenes and two carbonyls), ωB97M-V is off by a mean of 0.22 eV (2.3%), which passes the limit of 5% that was set beforehand, as do its trends."], "members": [{"member": "ZrCl2", "note": "It's within the check. The lowest state of ZrCl2⁺ at the neutral's structure differs from the neutral's by more than one electron's orbital, so a spectrum's first strong band may be another's.", "ωB97M-V": 7.42, "PBE0-D3(BJ)": 7.54, "r²SCAN-D4": 7.58, "B2GP-PLYP-D3(BJ)": 7.51, "CCSD(T)": 7.57}, {"member": "ZrCl(OEt)", "note": "The lowest state of ZrCl(OEt)⁺ at the neutral's structure differs from the neutral's by more than one electron's orbital, so a spectrum's first strong band may be another's. The singlet of ZrCl(OEt) lies too close to its triplet to be sure of its spin.", "ωB97M-V": 6.61, "PBE0-D3(BJ)": 6.73, "r²SCAN-D4": 6.75, "B2GP-PLYP-D3(BJ)": 6.68, "CCSD(T)": 6.74}, {"member": "Zr(OEt)2", "note": "The methods disagree on the spin of Zr(OEt)2: the triplet is lower in r²SCAN-D4, by up to 0.03 eV. The relaxed Zr(OEt)2 is taken as the singlet in every method. In ωB97M-V, Zr(OEt)2 is a mixture of spins (⟨S²⟩ is 0.48, against 0.00 for a pure singlet), and no energy is corrected for that.", "ωB97M-V": 5.86, "PBE0-D3(BJ)": 5.76, "r²SCAN-D4": 5.72, "B2GP-PLYP-D3(BJ)": 5.76, "CCSD(T)": 5.91}], "agreement": {"margin": 0.05, "all methods": {"on_each_member's_sign": {"agree": 3, "disagree": 0}, "on_each_pair's_order": {"agree": 3, "disagree": 0}}, "PBE0-D3(BJ) against ωB97M-V": {"on_each_member's_sign": {"agree": 3, "disagree": 0}, "on_each_pair's_order": {"agree": 3, "disagree": 0}, "mean_difference": 0.0467, "mean_absolute_difference_as_percent_of_the_mean_size": 1.7, "mean_absolute_difference_in_changes_between_members_as_percent_of_their_mean_size": 14.1}, "r²SCAN-D4 against ωB97M-V": {"on_each_member's_sign": {"agree": 3, "disagree": 0}, "on_each_pair's_order": {"agree": 3, "disagree": 0}, "mean_difference": 0.0533, "mean_absolute_difference_as_percent_of_the_mean_size": 2.2, "mean_absolute_difference_in_changes_between_members_as_percent_of_their_mean_size": 19.2}, "B2GP-PLYP-D3(BJ) against ωB97M-V": {"on_each_member's_sign": {"agree": 3, "disagree": 0}, "on_each_pair's_order": {"agree": 3, "disagree": 0}, "mean_difference": 0.02, "mean_absolute_difference_as_percent_of_the_mean_size": 1.3, "mean_absolute_difference_in_changes_between_members_as_percent_of_their_mean_size": 12.2}, "CCSD(T) against ωB97M-V": {"on_each_member's_sign": {"agree": 3, "disagree": 0}, "on_each_pair's_order": {"agree": 3, "disagree": 0}, "mean_difference": 0.11, "mean_absolute_difference_as_percent_of_the_mean_size": 1.7, "mean_absolute_difference_in_changes_between_members_as_percent_of_their_mean_size": 6.4}}}, {"quantity": "the adiabatic ionisation energy, in eV", "methods_and_checks": ["Single points in PySCF, in a triple-zeta basis with diffuse functions (quadruple zeta for CCSD(T)), on ωB97X-D3(BJ) structures, with a shared spin–orbit shift and, unless the value is vertical, zero-point energy. A member may never have been made. Each ion has the lowest form that any start reached. Other isomers weren't searched for, and may lie lower. The check that follows covers only the members that are marked as within it. On 23 measured adiabatic ionisation energies of transition metals' compounds (small oxides, carbonyls, Cp compounds and three monofluorides), ωB97M-V is off by a mean of 0.22 eV (2.9%), which passes the limit of 5% that was set beforehand, as do its trends."], "members": [{"member": "ZrCl2", "ωB97M-V": 7.2, "PBE0-D3(BJ)": 7.22, "r²SCAN-D4": 7.2, "B2GP-PLYP-D3(BJ)": 7.23, "CCSD(T)": 7.26}, {"member": "ZrCl(OEt)", "note": "The singlet of ZrCl(OEt) lies too close to its triplet to be sure of its spin.", "ωB97M-V": 6.32, "PBE0-D3(BJ)": 6.35, "r²SCAN-D4": 6.32, "B2GP-PLYP-D3(BJ)": 6.31, "CCSD(T)": 6.36}, {"member": "Zr(OEt)2", "note": "The methods disagree on the spin of Zr(OEt)2: the triplet is lower in r²SCAN-D4, by up to 0.03 eV. The relaxed Zr(OEt)2 is taken as the singlet in every method. In ωB97M-V, Zr(OEt)2 is a mixture of spins (⟨S²⟩ is 0.48, against 0.00 for a pure singlet), and no energy is corrected for that.", "ωB97M-V": 5.67, "PBE0-D3(BJ)": 5.56, "r²SCAN-D4": 5.53, "B2GP-PLYP-D3(BJ)": 5.54, "CCSD(T)": 5.71}], "agreement": {"margin": 0.05, "all methods": {"on_each_member's_sign": {"agree": 3, "disagree": 0}, "on_each_pair's_order": {"agree": 3, "disagree": 0}}, "PBE0-D3(BJ) against ωB97M-V": {"on_each_member's_sign": {"agree": 3, "disagree": 0}, "on_each_pair's_order": {"agree": 3, "disagree": 0}, "mean_difference": -0.02, "mean_absolute_difference_as_percent_of_the_mean_size": 0.8, "mean_absolute_difference_in_changes_between_members_as_percent_of_their_mean_size": 9.2}, "r²SCAN-D4 against ωB97M-V": {"on_each_member's_sign": {"agree": 3, "disagree": 0}, "on_each_pair's_order": {"agree": 3, "disagree": 0}, "mean_difference": -0.0467, "mean_absolute_difference_as_percent_of_the_mean_size": 0.7, "mean_absolute_difference_in_changes_between_members_as_percent_of_their_mean_size": 9.2}, "B2GP-PLYP-D3(BJ) against ωB97M-V": {"on_each_member's_sign": {"agree": 3, "disagree": 0}, "on_each_pair's_order": {"agree": 3, "disagree": 0}, "mean_difference": -0.0367, "mean_absolute_difference_as_percent_of_the_mean_size": 0.9, "mean_absolute_difference_in_changes_between_members_as_percent_of_their_mean_size": 10.5}, "CCSD(T) against ωB97M-V": {"on_each_member's_sign": {"agree": 3, "disagree": 0}, "on_each_pair's_order": {"agree": 3, "disagree": 0}, "mean_difference": 0.0467, "mean_absolute_difference_as_percent_of_the_mean_size": 0.7, "mean_absolute_difference_in_changes_between_members_as_percent_of_their_mean_size": 1.3}}}, {"quantity": "the adiabatic electron affinity, in eV", "methods_and_checks": ["Single points in PySCF, in a triple-zeta basis with diffuse functions (quadruple zeta for CCSD(T)), on ωB97X-D3(BJ) structures, with a shared spin–orbit shift and, unless the value is vertical, zero-point energy. A member may never have been made. Each ion has the lowest form that any start reached. Other isomers weren't searched for, and may lie lower. The check that follows covers only the members that are marked as within it. On 36 measured adiabatic electron affinities of transition metals' compounds (mostly oxides and carbonyls, with only two halides), ωB97M-V is off by a mean of 0.20 eV (9.8%), which passes the limit of 12% that was set beforehand, as do its trends."], "members": [{"member": "ZrCl2", "ωB97M-V": 1.56, "PBE0-D3(BJ)": 1.27, "r²SCAN-D4": 1.33, "B2GP-PLYP-D3(BJ)": 1.47, "CCSD(T)": 1.58}, {"member": "ZrCl(OEt)", "note": "The singlet of ZrCl(OEt) lies too close to its triplet to be sure of its spin.", "ωB97M-V": 1.12, "PBE0-D3(BJ)": 0.87, "r²SCAN-D4": 0.87, "B2GP-PLYP-D3(BJ)": 1.04, "CCSD(T)": 1.18}, {"member": "Zr(OEt)2", "note": "The methods disagree on the spin of Zr(OEt)2: the triplet is lower in r²SCAN-D4, by up to 0.03 eV. The relaxed Zr(OEt)2 is taken as the singlet in every method. In ωB97M-V, Zr(OEt)2 is a mixture of spins (⟨S²⟩ is 0.48, against 0.00 for a pure singlet), and no energy is corrected for that.", "ωB97M-V": 0.63, "PBE0-D3(BJ)": 0.55, "r²SCAN-D4": 0.54, "B2GP-PLYP-D3(BJ)": 0.64, "CCSD(T)": 0.68}], "agreement": {"margin": 0.05, "all methods": {"on_each_member's_sign": {"agree": 3, "disagree": 0}, "on_each_pair's_order": {"agree": 3, "disagree": 0}}, "PBE0-D3(BJ) against ωB97M-V": {"on_each_member's_sign": {"agree": 3, "disagree": 0}, "on_each_pair's_order": {"agree": 3, "disagree": 0}, "mean_difference": -0.207, "mean_absolute_difference_as_percent_of_the_mean_size": 18.7, "mean_absolute_difference_in_changes_between_members_as_percent_of_their_mean_size": 22.6}, "r²SCAN-D4 against ωB97M-V": {"on_each_member's_sign": {"agree": 3, "disagree": 0}, "on_each_pair's_order": {"agree": 3, "disagree": 0}, "mean_difference": -0.19, "mean_absolute_difference_as_percent_of_the_mean_size": 17.2, "mean_absolute_difference_in_changes_between_members_as_percent_of_their_mean_size": 17.2}, "B2GP-PLYP-D3(BJ) against ωB97M-V": {"on_each_member's_sign": {"agree": 3, "disagree": 0}, "on_each_pair's_order": {"agree": 3, "disagree": 0}, "mean_difference": -0.0533, "mean_absolute_difference_as_percent_of_the_mean_size": 5.4, "mean_absolute_difference_in_changes_between_members_as_percent_of_their_mean_size": 10.8}, "CCSD(T) against ωB97M-V": {"on_each_member's_sign": {"agree": 3, "disagree": 0}, "on_each_pair's_order": {"agree": 3, "disagree": 0}, "mean_difference": 0.0433, "mean_absolute_difference_as_percent_of_the_mean_size": 3.9, "mean_absolute_difference_in_changes_between_members_as_percent_of_their_mean_size": 4.3}}}, {"quantity": "the peak of the total cross section for ionisation by electrons, in Å²", "methods_and_checks": ["The binary-encounter-Bethe (BEB) model, on PySCF's Hartree–Fock orbitals with its threshold moved to DFT's ionisation energy, or on G₀W₀'s levels from ωB97X-D3(BJ). Both have core potentials beyond Ne. On 1 measured peak cross section of a transition metal's compound, BEB on Hartree–Fock's levels is off by 0.30 Å² (2.0%), but that is too few to judge."], "members": [{"member": "ZrCl2", "BEB on Hartree–Fock's levels": 11.1, "BEB on G₀W₀'s levels": 12.5}, {"member": "ZrCl(OEt)", "note": "The singlet of ZrCl(OEt) lies too close to its triplet to be sure of its spin.", "BEB on Hartree–Fock's levels": 15.1, "BEB on G₀W₀'s levels": 16.9}, {"member": "Zr(OEt)2", "note": "The methods disagree on the spin of Zr(OEt)2: the triplet is lower in r²SCAN-D4, by up to 0.03 eV. The relaxed Zr(OEt)2 is taken as the singlet in every method. In ωB97M-V, Zr(OEt)2 is a mixture of spins (⟨S²⟩ is 0.48, against 0.00 for a pure singlet), and no energy is corrected for that.", "BEB on Hartree–Fock's levels": 19.1, "BEB on G₀W₀'s levels": 21.6}], "agreement": {"BEB on G₀W₀'s levels against BEB on Hartree–Fock's levels": {"on_each_member's_sign": {"agree": 3, "disagree": 0}, "on_each_pair's_order": {"agree": 3, "disagree": 0}, "mean_difference": 1.9, "mean_absolute_difference_as_percent_of_the_mean_size": 12.6, "mean_absolute_difference_in_changes_between_members_as_percent_of_their_mean_size": 13.7}}}, {"quantity": "the mean static electronic polarisability, in Å³", "methods_and_checks": ["ωB97M-V without its VV10 term, in PySCF, with all electrons in x2c-TZVPPall and diffuse functions. The polarisability is the electronic part alone, from the dipole in small static fields. The check that follows covers only the members that are marked as within it. On 16 measured polarisabilities (of hydrides, halides, three metallocenes and OsO4), ωB97M-V is off by a mean of 0.31 Å³ (3.6%), which passes the limit of 6% that was set beforehand, as do its trends."], "members": [{"member": "ZrCl2", "ωB97M-V": 13.9}, {"member": "ZrCl(OEt)", "note": "The singlet of ZrCl(OEt) lies too close to its triplet to be sure of its spin.", "ωB97M-V": 17.8}, {"member": "Zr(OEt)2", "note": "The methods disagree on the spin of Zr(OEt)2: the triplet is lower in r²SCAN-D4, by up to 0.03 eV. The relaxed Zr(OEt)2 is taken as the singlet in every method. In ωB97M-V, Zr(OEt)2 is a mixture of spins (⟨S²⟩ is 0.48, against 0.00 for a pure singlet), and no energy is corrected for that.", "ωB97M-V": 22.0}]}]}